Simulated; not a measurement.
{"formula": "RbLiMoO4", "space_group": "Cc", "property": "band gap", "method": {"name": "HSE06, without phonons or spin–orbit coupling, but for the values that name the coupling", "program": "dft"}, "notes": ["Coordinates of k are in the reciprocal axes of the conventional cell."], "structure": {"cell": {"a": 9.717, "b": 5.668, "c": 10.034, "beta": 111.07}, "sites": [["Rb", "4a", 0, 0.2187, 0], ["Li", "4a", 0.1194, 0.2407, 0.3708], ["Mo", "4a", 0.2444, 0.2499, 0.7468], ["O", "4a", 0.1152, 0.0594, 0.7783], ["O", "4a", 0.2022, 0.4546, 0.2739], ["O", "4a", 0.236, 0.2118, 0.5693], ["O", "4a", 0.4243, 0.1851, 0.8661]], "relaxed_in": "r²SCAN", "starting_structure": "a calculated one from the Materials Project"}, "values": {"band_gap_eV": 6.14, "gap_type": "indirect, but nearly direct", "valence_top_at": "zone-boundary point k = (1, 0, 0)", "conduction_bottom_at": "zone-boundary point k = (0.5, 0.5, −0.5)", "least_direct_gap_eV": 6.16, "least_direct_gap_at": "zone-boundary point k = (1, 0, 0)", "band_gap_with_spin_orbit_eV": 6.13}, "ground_state": {"method": "r²SCAN", "program": "dft", "energy_above_hull_meV_per_atom": 0, "band_gap_eV": 5.04, "magnetic_order": "none"}, "notes_on_the_results": {"notes": ["The gap with spin–orbit coupling is HSE06's, less the 0.01 eV that the coupling takes from the gap in r²SCAN on this structure."], "on_the_method": {"known_error": "In our tests on 35 oxides of early transition metals to which it gave over 4 eV, HSE06's gap was always wider than the measured one, mostly an edge of absorption, by 1.0 eV on average."}}, "run_times": {"this_property": ["HSE06 single point with band energies (14 atoms, 24 k-points, bands at 3 k-points): 14 s on 16 vCPUs (AMD EPYC).", "r²SCAN+SOC single point with band energies (14 atoms, 32 k-points, with a search for the band edges over many further k-points): 25 s on 16 vCPUs (AMD EPYC).", "Together these used 10 vCPU-minutes.", "Of these, the runs added for a study of the band edges with spin–orbit coupling (methods run: r²SCAN+SOC) used 6.7 vCPU-minutes.", "A calculation may also rest on runs that weren't added for it."]}}